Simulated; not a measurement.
{"formula": "CaCo3(CO3)4", "space_group": "P1", "property": "lattice thermal conductivity", "of": {"temperature_K": 300}, "method": {"name": "harmonic phonons by finite displacements in r²SCAN+U", "program": "Our DFT code for the forces and phonopy 4.13 for the interpolation, with our own scripts for the force constants and sums", "known_error": "In our tests of r²SCAN, 11 of 136 crystals with a measured structure had an imaginary mode, and in 7 crystals whose lowest mode was at 20i to 73i cm⁻¹, VASP's lay within 9 cm⁻¹ of it."}, "notes": ["Wavevectors q are in the reciprocal axes of the conventional cell.", "The remaining notes are on the crystal's structure and ground state.", "In our tests on oxides, the gap in r²SCAN with a U missed measured ones by 0.5 eV on average, and was about as often too wide as too narrow.", "r²SCAN+U can choose the wrong magnetic order, or give one to a crystal that really has none.", "With a U, an order of the d orbitals can distort a crystal far more than it really does."], "caution": "Some of these results are doubtful; see the notes after them.", "structure": {"cell": {"a": 6.097, "b": 6.099, "c": 6.099, "alpha": 102.13, "beta": 102.98, "gamma": 103.73}, "sites": [["Ca", "1a", 0, 0, 0], ["Co", "1a", 0.4586, 0.0072, 0.5389], ["Co", "1a", 0.5341, 0.4643, 0.9921], ["Co", "1a", 0.993, 0.5451, 0.4528], ["C", "1a", 0.0398, 0.5043, 0.9533], ["C", "1a", 0.4959, 0.5068, 0.4949], ["C", "1a", 0.4958, 0.9615, 0.0381], ["C", "1a", 0.9527, 0.0473, 0.4951], ["O", "1a", 0.0276, 0.6263, 0.8061], ["O", "1a", 0.0863, 0.912, 0.4891], ["O", "1a", 0.1827, 0.3816, 0.9748], ["O", "1a", 0.3616, 0.64, 0.4964], ["O", "1a", 0.3785, 0.9779, 0.1873], ["O", "1a", 0.4901, 0.0962, 0.9011], ["O", "1a", 0.4976, 0.3708, 0.6302], ["O", "1a", 0.6169, 0.8173, 0.0183], ["O", "1a", 0.6291, 0.5092, 0.3589], ["O", "1a", 0.8118, 0.0292, 0.622], ["O", "1a", 0.9027, 0.5081, 0.0864], ["O", "1a", 0.9663, 0.1936, 0.3721]], "relaxed_in": "r²SCAN+U (U = 2.3 eV on Co)", "starting_structure": "a calculated one from the Alexandria database"}, "values": {"conductivity_W_per_m_K": null}, "ground_state": {"method": "r²SCAN+U", "program": "our DFT code", "energy_above_hull_meV_per_atom": 23, "magnetic_order": "antiferromagnetic", "kind_of_order_is_decided_in_this_method": false}, "notes_on_the_results": {"notes": ["No conductivity was calculated, since the Boltzmann equation needs every phonon to be real.", "There are imaginary modes at 2 of the 9 wavevectors that were calculated. The lowest calculated mode is 29i cm⁻¹ at q = (−2/3, 1/3, 1/3). It has 78% of its kinetic energy on O and 15% on Co. O moves furthest. So the crystal would distort at 0 K, unless zero-point motion prevents it. Heat can make such a structure stable, which harmonic phonons can't show.", "Its d or f orbitals are ordered, and how its modes split depends on which of their states the search found.", "The remaining notes are on the crystal's structure and ground state.", "The crystal's relaxation began in space group R32 with 20 atoms in the primitive cell, and didn't keep that symmetry.", "The magnetic order is undecided, since the lowest states are too close to rank with confidence.", "The gap depends on the order: in r²SCAN+U and on the same k-points, another state, with a net moment of 3.0 μB per formula unit, has a gap that is 0.16 eV narrower."]}, "run_times": {"this_property": ["Our DFT code, r²SCAN+U single point, 662 runs (spin-polarised): from 33 s (40 atoms, 32 k-points) to 3.5 min (120 atoms, 12 k-points) on 16 vCPUs, summing to 18 h.", "Our DFT code, PBEsol+U single point, 2 runs (40 atoms, 24 k-points, spin-polarised): 24 to 33 s each on 16 vCPUs (AMD EPYC).", "Our DFT code, PBEsol+U search for the lowest filling of the orbitals (40 atoms, 9 k-points, spin-polarised, light settings): 4.8 min on 4 vCPUs (AMD EPYC).", "Our DFT code, PBEsol+U relaxation, 2 runs (40 atoms, spin-polarised): 58 s (24 k-points, 7 steps) and 74 s (108 k-points, 2 steps) on 16 vCPUs (AMD EPYC).", "Our DFT code, PBEsol+U single point with band energies, 2 runs (40 atoms, 108 k-points, spin-polarised): 86 s (bands at 48 k-points) and 2.2 min (bands at 107 k-points) on 16 vCPUs (AMD EPYC).", "Our DFT code, PBEsol+U DFPT permittivity and Born charges with their ground state (40 atoms, 40 k-points, spin-polarised): 26 min on 16 vCPUs (AMD EPYC).", "phonopy, phonon spectrum and thermal properties from given force constants (20 atoms): 10 s on 4 vCPUs (AMD EPYC).", "phonopy, phonon density of states from given force constants (20 atoms): 5 s on 4 vCPUs (AMD EPYC).", "Together these used 291 vCPU-hours."]}}